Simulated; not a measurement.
{"formula": "KAuSe", "space_group": "Cmcm", "property": "refractive index and optical absorption", "method": {"name": "r²SCAN+rVV10 by independent particles, moved to HSE06's gap, without excitons, local fields, phonons or spin–orbit coupling", "program": "dft", "known_error": "In our tests on 54 crystals with direct gaps over 1.2 eV, it missed the refractive index measured below the gap by 3% on average, while Abbe numbers were about a quarter too high, and absorption near the edge was often only half the measured."}, "notes": ["If p, d or f levels of Au form a band edge, spin–orbit coupling mixes them, which can brighten a weak or forbidden transition, though not one that parity forbids, and can shrink the spread between polarisations.", "The onsets share the error of HSE06's gap. In our tests on 150 semiconductors to which it gave 1 to 4 eV, HSE06 missed the measured gap by 0.3 eV on average, and was up to about 1 eV too narrow in ionic ones.", "Coordinates of k are in the reciprocal axes of the conventional cell.", "The remaining notes are on the crystal's structure and ground state.", "The gap in r²SCAN+rVV10 is typically 20 to 30% too narrow, by our tests.", "With spin–orbit coupling a gap in r²SCAN+rVV10 is usually too narrow, so it needn't be nearer the real one than the gap without."], "caution": "Some of these results are doubtful; see the notes after them.", "structure": {"cell": {"a": 6.413, "b": 8.099, "c": 6.593}, "sites": [["K", "4c", 0, 0.3641, 0.25], ["Au", "4a", 0, 0, 0], ["Se", "4c", 0, 0.7785, 0.25]], "relaxed_in": "r²SCAN+rVV10", "starting_structure": "a measured one from the Crystallography Open Database"}, "values": {"refractive_index_at_long_wavelengths": 2.28, "electronic_permittivity": 5.21, "refractive_index_at_589_nm": 2.43, "refractive_index_at_589_nm_by_polarisation": {"along a": 2.13, "along b": 2.51, "along c": 2.61}, "birefringence_at_long_wavelengths": 0.409, "birefringence_at_589_nm": 0.488, "abbe_number": 11, "onset_of_direct_absorption_at_1_per_μm_eV": 3.27, "onset_above_band_gap_eV": 0.53, "onset_of_direct_absorption_at_10_per_μm_eV": 3.53, "direct_absorption_at_589_nm_per_μm": 0, "efficiency_of_an_ideal_solar_cell_0.5_μm_thick_by_direct_absorption_percent": 2.4}, "ground_state": {"method": "r²SCAN+rVV10", "program": "dft", "energy_above_hull_meV_per_atom": 0, "magnetic_order": "none"}, "notes_on_the_results": {"notes": ["Every transition is moved up by 0.58 eV, which makes the least direct gap 3.08 eV, as in HSE06. The band gap in HSE06 is 2.74 eV, and without phonons nothing is absorbed between the two.", "The transition across r²SCAN+rVV10's least direct gap, at a point near k = (0, 0.15, 0), is weak: its Kane energy 2|p|²/m is 0.26 eV, as a mean over polarisations (0.79 along a, 0.00 along b and 0.00 along c). The first transition at that point whose mean Kane energy is 1 eV or more lies 0.58 eV higher.", "Some polarisation reaches 1 per μm at 3.12 eV, and at 3.36 eV all of them do, a spread of 0.24 eV. By axis, it is first reached at 3.12 eV along a, 3.18 eV along b and 3.36 eV along c. In between, the strongest absorption falls back to 1.3 per μm, at 3.20 eV.", "Up to 10 eV, the mean ε₂, smoothed, has a peak of 11 at 5.1 eV.", "Sunlight (AM1.5G) offers 3.6 mA/cm² above the band gap of 2.74 eV, of which a film 500 nm thick on a mirror, with no reflection at its front, absorbs 1.1 by direct transitions. With only the radiative loss of a perfect absorber with that gap, a film's efficiency would be 2.4%. With so indirect a gap a real film also absorbs with a phonon's help, as silicon does, and could be far more efficient.", "Spin–orbit coupling, which is left out, narrows the least direct gap by 0.13 eV, and may move the onsets by as much."]}, "run_times": {"this_property": ["HSE06 single point with band energies (6 atoms, 64 k-points, bands at 3 k-points): 14 s on 16 vCPUs (AMD EPYC).", "r²SCAN+rVV10 single point with independent-particle optics, 2 runs (6 atoms, 108 k-points): 14 s (1 k-point for the optics, 12 empty bands) and 78 s (31 empty bands) on 4 vCPUs (AMD EPYC).", "Together these used 9.9 vCPU-minutes."]}}